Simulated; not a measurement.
{"kind": "the pinning of a ferroelectric domain wall by a point defect", "material": "HfO₂", "phase": "the polar orthorhombic phase (Pca2₁), with its long axis a, its polar and spacer layers of oxygen stacked along b, and its polar axis c. Its non-polar parent is taken as the cubic fluorite", "condition": "on its own relaxed lattice", "wall": "180° wall on (010), with the tetragonal pattern kept and the polar layers in register", "domains": "B is A under the operation (−a,b,−c) about a cation's site of the cubic fluorite. The tetragonal pattern is the oxygen columns' alternating shift along a.", "route": "As the wall moves, each oxygen stays within its own tetrahedron of cations.", "defect": "La in place of Hf paired with a vacancy of O, with a charge of +1", "site": "at (0, 0, 0) and (0.25, −0.25, 0.25) of the non-polar parent's cell. The oxygen's site has 3 cation neighbours in A and 3 in B", "method": "Plane-wave PAW DFT at 0 K, with no applied field and no zero-point energy, in our DFT code, whose builds are named with the runs below. The main method is r²SCAN+rVV10, on whose forces the structures were relaxed. The periodic cell has 216 sites and two walls, and is 45 Å long. Its vectors are held at the clean cell's, midway through a step. The defect repeats every 7.3 Å along the wall, one to 53 Å², and every energy is for that area. A uniform background balances its charge, with no correction. Its images make a charged sheet, whose field can attract a wall that is more polarisable than a domain. One wall was put at 4 places, 5.0 Å apart. At each, the defect began on its own site, wherever the switching had carried that, and its diffusion wasn't searched. Deep in a domain the defect lies 13.2 Å or more from either wall. Each time DFT relaxed it, the learned potential PET-MAD then relaxed 11 shaken copies, and DFT tried the lowest other forms that it found, and those from the wall's other places, if any. PET-MAD also relaxed up to 22 starts each time with one nearby oxygen moved by about 1 Å. DFT tried up to three low forms from those, and any like forms from the other places, short of a hop, which lowered none of the structures. Switching carries one part of the defect along, and a wall that leaves it behind wasn't calculated. A wall's stated distance leaves out any slide or lean of under a fifth of a step. At its lowest place, the host's moves and any empty site count from a clean cell whose wall lies only about there, which can shift them by 0.1 Å or more. A climbing elastic band joins each place to the next. It began on the clean wall's path, and on another too where PET-MAD found a lower one from other orders of the moving rows. The values in r²SCAN, PBEsol, LDA and HSE06 are single points on the main method's structures, stretched to each one's own lattice, which tend to agree better than separate relaxations would. At this wall the LDA can favour the form halfway through a step, where it usually has no point. So its barriers, which count from a band's ends, can lie far under its highest climbs, as they did by 21 to 69% in three alloys that are rich in Zr. Our DFT code's energies are on a shifted 2×2×1 k-mesh, at a cutoff of 540 eV (510 in HSE06). Its search for lower electronic states was on for each of those points, which were closed shells, without spin.", "numerical_checks": "For 55 cases in AlN, GaN and ZnO, a cell of 1.5 or 2 times the area, with longer columns, changed 54 bindings by 0.012 eV on average (7% of their mean size, and 0.15 eV at most, though some under 0.04 eV rose by half or more), and one by 0.22 eV, or 46% (GaN's N vacancy with a charge of +3, which took another form in the wider cell). But the barrier through the defect, less the clean wall's, fell in 46 of the 47 that have one, on average by about 100% of its mean size, and in nine enough to change its sign. For three defects in PbTiO₃, at 2.25 times the area, those two changes were 27% and 87%. For six at HfO₂'s Pbca wall, at twice the area, they were 7% and 104%, and for a charged vacancy the second changed sign. At another of HfO₂'s (010) walls three bindings fell by 8 to 38%, most for a charged vacancy that had held the wall partway through a step. So barriers, and such bindings, hold only for the cell that is named. Other walls of fluorites, and the niobates, hadn't been compared so. In 16 cases VASP's bindings on the same structures differed by 4% on average. Three times as many shaken copies changed none of 15 defects in AlN, HfO₂ and PbTiO₃ by over 1 meV, but shakes can miss a lower form altogether. Only fluorites can have had such starts, and the method says if they did. ", "lab_check": "No measured wall energy, barrier or binding energy was found for HfO₂ or ZrO₂, so these values are unchecked. Of the first twelve 180° walls calculated in Hf₀.₅Zr₀.₅O₂, the main method's lowest is the one that is locally Pbca, which is the one that has been imaged (PMC8814215). That is a weak test, since earlier calculations agree. A preprint's line scans find more La at two of HfO₂'s walls than in the domains (arXiv:2603.15041), and our mark, set beforehand, was that La paired with a vacancy binds by over 0.05 eV at more than half of the walls. It does so at four of the six that were calculated, one of them by only 0.07 eV, and the other two give no binding, since the vacancy hops. That too is weak, as it tests only a sign, and our rule for telling a hop was settled after those runs.", "doubts": ["Some of these results are doubtful; see the notes after them."], "frame": "The wall lies in the xy plane, with the domain A above it and B below, and a step moves it upwards, so that B grows. From the non-polar parent, A's cations are shifted against its anions towards +x, and B's towards −x, and at a 90° wall both towards +z as well. A row is a line of atoms along x.", "clean_wall's_barrier_eV": {"r²SCAN+rVV10": 0.264, "r²SCAN": 0.282, "PBEsol": 0.234, "LDA": 0.191, "HSE06": 0.254}, "as_the_wall_passes": {"states": ["defect deep in A", "wall 8.2 Å below the pair's middle", "top of band 1", "wall 1.5 Å below the pair's middle, in a changed form", "top of band 2", "wall 1.9 Å above the pair's middle", "top of band 3", "wall 6.9 Å above the pair's middle", "defect deep in B"], "energies_eV": {"r²SCAN+rVV10": [0.0, 0.027, 0.053, -1.249, 0.321, 0.251, 0.559, 0.342, 0.336], "r²SCAN": [0.0, 0.025, 0.042, -1.175, 0.283, 0.232, 0.527, 0.306, 0.296], "PBEsol": [0.0, 0.023, 0.048, -1.092, 0.269, 0.213, 0.479, 0.281, 0.273], "LDA": [0.0, 0.023, 0.051, -1.195, 0.308, 0.239, 0.498, 0.325, 0.319], "HSE06": [0.0, 0.019, 0.025, -1.147, 0.251, 0.231, 0.48, 0.282, 0.271]}}, "in_r²SCAN+rVV10": {"clean_wall_energy_mJ_per_m2": 420, "single_domain": {"lattice_Å": {"a": 5.231, "b": 5.018, "c": 5.043}, "change_of_polarisation_as_the_wall_passes_by_Berry_phases_µC_per_cm2": 108.0}, "deep_in_A": {"La in place of Hf": {"distances_to_the_nearest_counter_ions_Å": [2.19, 2.25, 2.36, 2.39, 2.39, 2.43, 3.09, 3.09], "Bader_charge": 2.11}, "a vacancy of O": {"distances_of_the_nearest_counter_ions_from_the_empty_site_Å": [2.15, 2.34, 2.38, 3.27]}, "from_the_first_part_to_the_second_Å": [0.67, 1.82, -0.91], "furthest_move_of_a_host_atom": "O, by 0.32 Å"}, "deep_in_B": {"La in place of Hf": {"distances_to_the_nearest_counter_ions_Å": [2.22, 2.31, 2.38, 2.39, 2.4, 2.43, 2.46, 3.39], "Bader_charge": 2.14}, "a vacancy of O": {"distances_of_the_nearest_counter_ions_from_the_empty_site_Å": [2.34, 2.38, 2.38, 3.19]}, "from_the_first_part_to_the_second_Å": [1.84, 2.0, -1.66], "furthest_move_of_a_host_atom": "Hf, by 0.31 Å"}, "at_the_lowest_of_the_wall's_places": {"La in place of Hf": {"distances_to_the_nearest_counter_ions_Å": [2.33, 2.42, 2.47, 2.47, 2.47, 2.48, 2.57, 2.87], "Bader_charge": 2.15}, "a vacancy of O": {"distances_of_the_nearest_counter_ions_from_the_empty_site_Å": [2.16, 2.2, 2.28, 2.65]}, "from_the_first_part_to_the_second_Å": [1.14, 1.64, -1.09], "furthest_move_of_a_host_atom": "O, by 1.22 Å"}}, "from_the_last_filled_level_to_the_first_empty_one_on_the_k-mesh_deep_in_A_deep_in_B_and_at_the_lowest_place_eV": {"about": "The charged sheet bends the bands across this cell, which can narrow these by 1 eV or more, and in a squat cell its images can widen them. So they're neither the crystal's gap nor a lone defect's level.", "r²SCAN+rVV10": [2.93, 2.98, 3.91], "HSE06": [3.96, 4.02, 4.97], "with_the_walls_and_no_defect": {"r²SCAN+rVV10": 4.94, "HSE06": 6.09}}, "structure_in_r²SCAN+rVV10": {"about": "The atoms within 3.9 Å of the first-named part of the defect at the lowest of the wall's places, in Å from it.", "atoms": ["La 0.000 0.000 0.000", "O -1.501 -1.140 1.366", "O 1.136 -1.568 1.451", "O 1.274 1.354 1.625", "O -1.277 -1.769 -1.163", "O -1.754 1.161 -1.300", "O 1.335 -1.703 -1.214", "O -1.339 1.497 1.599", "O 0.819 0.783 -2.632", "O 2.802 0.830 -0.665", "Hf 2.496 -0.280 -2.315", "Hf -0.223 2.546 -2.498", "Hf 2.328 -0.098 2.719", "Hf 2.469 2.643 0.343", "Hf 2.502 -2.628 0.283", "Hf -0.252 -2.358 2.761", "Hf -2.541 2.603 0.283", "Hf -2.574 -2.588 0.343", "Hf -2.831 -0.320 -2.319", "Hf -0.054 -2.730 -2.515", "O 0.555 -0.601 3.664", "Hf -2.716 -0.014 2.619", "O 1.292 3.392 -1.230", "Hf -0.143 2.797 2.686"]}, "notes_on_the_results": {"doubts": ["In 1 of the 6 relaxed structures, which are marked below, a host atom lies over 1 Å from its place in the clean cell, so the defect has changed its form there. Any value that rests on them includes that change, which in so narrow a cell can take in a whole layer of oxygen. Such a layer can be half reversed, so the wall's stated distances are then only nominal, a lower form at one place may have been refused as another's, and one step's barrier isn't like for like with other defects'.", "Deep in A the search also found a form that is 0.74 eV lower in r²SCAN+rVV10. It isn't counted, since an atom had hopped or too much of the host had moved, so the form that is counted is only metastable.", "A changed form is counted elsewhere, and may be much like one that runs on into a hop in a domain. So no binding, highest climb or difference between the domains is given.", "From 1 of its places all or part of the flat wall leant or moved, as it relaxed or in the search for lower forms.", "Band 1 passes a form that lies at least 242 meV below both its ends (16% of its height), which the values leave out.", "Band 1 has a well on its way. Between its images the highest climbs, upwards and downwards, are 0.34 and 1.54 eV in r²SCAN+rVV10, while the other values count only its top and its ends."]}, "run_times": ["r²SCAN+rVV10 relaxation of the unit cell in our DFT code, with starts or steps proposed by the learned potential PET-MAD, and its Berry phases (12 atoms): 73 s on 8 vCPUs (AMD EPYC).", "r²SCAN+rVV10 relaxations and elastic bands of a clean wall in our DFT code, with starts or steps proposed by the learned potential PET-MAD (108 atoms): 2,751 s on 8 vCPUs (AMD EPYC).", "r²SCAN+rVV10 single points in our DFT code, with a search for lower electronic states (108 atoms): 905 s on 8 vCPUs (AMD EPYC).", "r²SCAN+rVV10 relaxations and elastic bands of the clean wall in the defect's cell, in our DFT code, with starts or steps proposed by the learned potential PET-MAD (216 atoms): 2,625 s on 32 vCPUs (AMD EPYC).", "r²SCAN+rVV10 relaxations of the defect with the wall at one place, in our DFT code, with starts or steps proposed by the learned potential PET-MAD, 6 runs (215 atoms): 381 to 508 s each on 16 vCPUs (AMD EPYC).", "r²SCAN+rVV10 relaxations in our DFT code, where the defect's forms at the wall's places differed, from each other's, 2 runs (215 atoms): 866 to 1,693 s each on 16 vCPUs (AMD EPYC, Intel Xeon).", "a search by the learned potential PET-MAD for forms of the defect with one anion moved far, and r²SCAN+rVV10 relaxations in our DFT code of any low ones, 6 runs (215 atoms): 220 to 1,342 s each on 16 vCPUs (AMD EPYC, Intel Xeon).", "r²SCAN+rVV10 elastic bands of one step of the wall, in our DFT code, with starts or steps proposed by the learned potential PET-MAD, 3 runs (215 atoms): 1,803 to 4,355 s each on 16 vCPUs (AMD EPYC).", "r²SCAN+rVV10 single points in our DFT code, with a search for lower electronic states, 2 runs (215 to 216 atoms): 1,195 to 2,338 s each on 16 vCPUs (AMD EPYC).", "r²SCAN relaxation of the unit cell in our DFT code, with starts or steps proposed by the learned potential PET-MAD, and its Berry phases (12 atoms): 61 s on 8 vCPUs (AMD EPYC).", "r²SCAN single points in our DFT code, with a search for lower electronic states, 2 runs (215 to 216 atoms): 1,281 to 2,677 s each on 16 vCPUs (AMD EPYC).", "PBEsol relaxation of the unit cell in our DFT code, with starts or steps proposed by the learned potential PET-MAD, and its Berry phases (12 atoms): 63 s on 8 vCPUs (AMD EPYC).", "PBEsol single points in our DFT code, with a search for lower electronic states, 2 runs (215 to 216 atoms): 302 to 537 s each on 16 vCPUs (AMD EPYC).", "LDA relaxation of the unit cell in our DFT code, with starts or steps proposed by the learned potential PET-MAD, and its Berry phases (12 atoms): 55 s on 8 vCPUs (AMD EPYC).", "LDA single points in our DFT code, with a search for lower electronic states, 2 runs (215 to 216 atoms): 310 to 881 s each on 16 vCPUs (AMD EPYC, Intel Xeon).", "HSE06 relaxation of the unit cell in our DFT code, with starts or steps proposed by the learned potential PET-MAD (12 atoms): 63 s on 8 vCPUs (AMD EPYC).", "HSE06 single points in our DFT code, with a search for lower electronic states, 2 runs (215 to 216 atoms): 168 to 292 s each on one H200."]}